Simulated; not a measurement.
{"formula": "AgGaSe2", "space_group": "I-42d", "property": "relaxed structure and ground state", "method": {"name": "r²SCANh", "program": "dft", "in_general": "The crystal is relaxed with density functional theory in a plane-wave PAW code, using r²SCANh, a hybrid of r²SCAN with a tenth of exact exchange, with spin. DFT starts from a learned potential's guess (PET-MAD or PET-OMat) where that lies near the starting structure, and from the starting structure too where the guess goes far. A few collinear magnetic orders are tried wherever a moment survives, and the relaxation keeps the starting symmetry unless such an order lowers it. All this is at 0 K, for perfectly ordered crystals, without zero-point energy, spin–orbit coupling, a Hubbard U or long-range dispersion forces. Here r²SCAN relaxes each crystal first and searches its magnetic orders. r²SCANh then relaxes it again on a coarser k-mesh, and its energy is corrected to the usual mesh by the change that r²SCAN shows between the two. That leaves an error of about 2 meV per atom in an insulator, and up to 20 in a metal. Where both functionals give a crystal no moments and a gap of over 0.15 eV, and r²SCAN shows that the coarser mesh displaces its structure, that is corrected in the same way."}, "values": {"volume_Å3_per_atom": 24.8, "density_g_per_cm3": 5.62, "formation_energy_eV_per_atom": -0.588, "band_gap_eV": 1.45, "least_direct_gap_eV": 1.45, "magnetic_order": "none"}, "structure": {"cell": {"a": 6.012, "c": 10.978}, "sites": [["Ag", "4a", 0, 0, 0], ["Ga", "4b", 0, 0, 0.5], ["Se", "8d", 0.2837, 0.25, 0.125]], "relaxed_in": "r²SCANh", "starting_structure": "a measured one from the Crystallography Open Database", "before_relaxation": {"space_group": "I-42d", "cell": {"a": 5.973, "c": 10.88}, "sites": [["Ag", "4a", 0, 0, 0], ["Ga", "4b", 0, 0, 0.5], ["Se", "8d", 0.27, 0.25, 0.125]]}}, "measured": ["Measured at an unlisted temperature: a = 5.973 Å and c = 10.880 Å (Hahn et al., Zeitschrift für anorganische und allgemeine Chemie, 1953; COD 1509351). The relaxed volume is 2.2% larger. In the measured cell, the relaxed fractional coordinates put every atom within 0.09 Å of its measured place."], "notes_on_the_results": {"notes": ["Relaxed AgGaSe₂: space group I-42d, 8 atoms in the primitive cell, 24.80 Å³ per atom, 5.62 g/cm³", "Neighbours: Ag has 4 Se at 2.66 Å [AgSe₄ tetrahedron, angles 105 to 118°]. Ga has 4 Se at 2.42 Å [GaSe₄ tetrahedron]. Se has 2 Ga at 2.42 Å and 2 Ag at 2.66 Å.", "Formation energy: −0.588 eV per atom, from fcc Ag (space group Fm-3m), α-Ga (space group Cmce) and trigonal Se (space group P3_121).", "Magnetism: no moments. No lower state with moments came from a search in r²SCAN, or from a start with high spins in r²SCANh.", "r²SCAN had relaxed the crystal to 24.87 Å³ per atom.", "Band gap (r²SCANh): 1.45 eV, direct, at Γ. On this structure r²SCAN's gap is 0.88 eV, and direct."]}, "run_times": {"this_calculation": ["r²SCAN single point, 5 runs (8 atoms): from 11 s (75 k-points) to 30 s (75 k-points, spin-polarised) on 4 vCPUs, summing to 89 s.", "r²SCAN relaxation (8 atoms, 5×5×5 k-mesh, 4 steps): 30 s on 4 vCPUs (Intel Xeon 6975P-C).", "r²SCANh single point, 5 runs (8 atoms, 75 k-points): from 22 s to 3.4 min (spin-polarised) on 16 vCPUs (Intel Xeon), summing to 6.6 min.", "PBEsol+U single point (8 atoms, 16 k-points, spin-polarised): 12 s on 4 vCPUs (Intel Xeon Platinum 8488C).", "r²SCANh relaxation (8 atoms, 75 k-points, 3 steps): 1.9 min on 16 vCPUs (Intel Xeon).", "r²SCAN single point with band energies, 2 runs (8 atoms, 5×5×5 k-mesh): 20 s (bands at 3 k-points) and 23 s (bands at 70 k-points) on 4 vCPUs.", "r²SCANh single point with band energies (8 atoms, 75 k-points, bands at 2 k-points): 48 s on 16 vCPUs (Intel Xeon).", "Together these used 2.7 vCPU-hours."]}}